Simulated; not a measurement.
{"formula": "SrMg5Ir2", "space_group": "Immm", "property": "plasma frequency and Fermi velocity", "method": {"name": "r²SCAN", "program": "The DFT code and BoltzTraP2 26.3.1", "known_error": "In our tests on 28 metals, its plasma frequencies missed the measured ones by 13% in the median and were mostly too high, most of all in the magnets Fe and FeSn, at 1.7 and 2.6 times the measured."}, "notes": ["BoltzTraP2 interpolated the bands from 4063 irreducible k-points. The sums over the Fermi surface are at 300 K, without spin–orbit coupling. The plasma frequency is Drude's, unscreened. All electrons are taken to have one mean free path λ, which isn't calculated. Correlations that make electrons heavier are left out."], "values": {"plasma_frequency_eV": 4.26, "rms_fermi_velocity_1e5_m_per_s": 6.56, "resistivity_times_mean_free_path_1e-16_ohm_m2": 19.2, "lowest_plasma_frequency_eV": 3.95, "highest_plasma_frequency_eV": 4.5, "resistivity_times_mean_free_path_along_best_axis_1e-16_ohm_m2": 16.5, "resistivity_times_mean_free_path_along_worst_axis_1e-16_ohm_m2": 21.7}, "structure": {"cell": {"a": 4.304, "b": 8.054, "c": 10.208}, "sites": [["Sr", "2a", 0, 0, 0], ["Mg", "2d", 0.5, 0, 0.5], ["Mg", "8l", 0, 0.181, 0.3267], ["Ir", "4j", 0.5, 0, 0.2499]], "relaxed_in": "r²SCAN", "starting_structure": "a calculated one from the Alexandria database"}, "ground_state": {"method": "r²SCAN", "program": "dft", "energy_above_hull_meV_per_atom": 23, "magnetic_order": "none"}, "notes_on_the_results": {"notes": ["The plasma frequency is 4.50 eV along c, 4.29 along b and 3.95 along a, with a root mean square of 4.26. On their own k-mesh, these sums have 0.36 states per eV and atom at the Fermi level.", "The resistivity times λ is 16.5 × 10⁻¹⁶ Ω m² along c, 20.1 along b and 21.7 along a, with a harmonic mean of 19.2."]}, "run_times": {"this_property": ["r²SCAN single point with band energies (8 atoms, 288 k-points, bands at 78 k-points): 20 s on 4 vCPUs (AMD EPYC).", "r²SCAN single point with band energies, 9 runs (8 atoms, 288 k-points): from 11 s (bands at 200 k-points) to 29 s (bands at 2,031 k-points) on 16 vCPUs (AMD EPYC), summing to 2.7 min.", "BoltzTraP2, band interpolation and Boltzmann transport, 4 runs (8 atoms, 5 bands): from 10 s (78 irreducible k-points) to 24 s (1,408 irreducible k-points) on 4 vCPUs (AMD EPYC), summing to 56 s.", "BoltzTraP2, band interpolation and Boltzmann transport (8 atoms, 5 bands, 4,063 irreducible k-points): 60 s on 32 vCPUs (AMD EPYC).", "Together these used 81 vCPU-minutes."]}}